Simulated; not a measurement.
{"formula": "Pr3MoO7", "space_group": "P2_12_12_1", "property": "effective masses", "method": {"name": "r²SCAN+U without spin–orbit coupling or phonons, as the bare bands' conductivity masses, averaged over each edge's carriers at 300 K", "program": "Our DFT code and BoltzTraP2 26.3.1"}, "notes": ["A carrier's mass is the harmonic mean over directions.", "The distance to the next band is the least at one k-point, among the states within 0.1 eV of the edge.", "Real 4f levels, which are left out, can lie within the gap, and then take the place of a band edge.", "The moments are held in their order, which a real crystal may have lost at 300 K. Another order, even of nearly the same energy, can halve or double a heavy mass.", "Values are capped at 50 mₑ. A heavier mass is only rough, and the interpolation's noise can make it far too light.", "These masses can depend strongly on the U, and with the same U two codes differed by a quarter in one of our tests. Real carriers in such a crystal may hop as small polarons, which are left out.", "Coordinates of k are in the reciprocal axes of the conventional cell.", "The remaining notes are on the crystal's structure and ground state.", "Pr is calculated as trivalent, with its 4f electrons held in the core, so their moment and levels are left out. Its PAW file is pslibrary's, regenerated with an added f projector that was set by agreement with VASP.", "Pr's filled 4f level can really lie above the anions' bands, and narrow the gap greatly.", "The gap in r²SCAN+U may be too narrow, but a U on Mo or W can also open a gap in a crystal that is really a metal.", "r²SCAN+U can choose the wrong magnetic order, or give one to a crystal that really has none.", "A U can give moments to a compound with one d electron that really has none, as it does the metal SrVO₃, and VO₂, whose ions really pair."], "caution": "Some of these results are doubtful; see the notes after them.", "structure": {"cell": {"a": 7.682, "b": 7.649, "c": 10.978}, "sites": [["Pr", "4a", 0.0403, 0.0126, 0.2454], ["Pr", "4a", 0.1926, 0.2541, 0.5209], ["Pr", "4a", 0.2061, 0.2454, 0.9657], ["Mo", "4a", 0.0042, 0.5004, 0.7496], ["O", "4a", 0.0068, 0.7648, 0.3826], ["O", "4a", 0.038, 0.7488, 0.118], ["O", "4a", 0.082, 0.2556, 0.7438], ["O", "4a", 0.1252, 0.5544, 0.6088], ["O", "4a", 0.1759, 0.9642, 0.6284], ["O", "4a", 0.1877, 0.5344, 0.8721], ["O", "4a", 0.2086, 0.9604, 0.8719]], "relaxed_in": "r²SCAN+U (U = 2.7 eV on Mo)", "starting_structure": "a measured one from the Crystallography Open Database"}, "values": {"electron_mass_mₑ": 7.2, "electron_masses_by_direction_mₑ": {"along b": 2.7, "along a": 33, "along c": "over 50"}, "electron_density_of_states_mass_mₑ": 8.0, "effective_density_of_conduction_states_at_300_K_per_cm3": 5.7e+20, "conduction_bottom_at": "Γ", "distance_to_the_next_conduction_band_of_its_spin_eV": 0.0, "hole_mass_mₑ": 7.4, "hole_masses_by_direction_mₑ": {"along b": 3.0, "along a": 16, "along c": "over 50"}, "hole_density_of_states_mass_mₑ": 9.1, "effective_density_of_valence_states_at_300_K_per_cm3": 6.9e+20, "valence_top_at": "near k = (0.37, 0.5, 0.5)", "distance_to_the_next_valence_band_of_its_spin_eV": 0.0}, "ground_state": {"method": "r²SCAN+U", "program": "our DFT code", "energy_above_hull_meV_per_atom": 0, "magnetic_order_without_4f_moments": "antiferromagnetic"}, "notes_on_the_results": {"notes": ["Electrons, whose edge lies at Γ: 2.67 mₑ along b, 33.0 along a and 110 along c, with a harmonic mean of 7.24. Their density-of-states mass, with all bands and valleys, is 7.99 mₑ. At the edge's own wavevector, the next band of its spin lies 0.09 eV higher. Among the states within 0.1 eV of the edge, that vertical distance falls to zero.", "Holes, whose edge lies at a point near k = (0.37, 0.5, 0.5): 2.98 mₑ along b, 16.4 along a and 140 along c, with a harmonic mean of 7.44. Their density-of-states mass, with all bands and valleys, is 9.14 mₑ. At the edge's own wavevector, the next band of its spin lies 0.05 eV lower. Among the states within 0.1 eV of the edge, that vertical distance falls to zero."], "on_the_method": {"known_error": "We have no test on magnets or on bands as narrow as its electrons' and holes', whose masses depend strongly on the functional and the U, and whose real carriers often hop as small polarons."}}, "run_times": {"this_property": ["Our DFT code, r²SCAN+U single point with band energies, 8 runs (44 atoms, 72 k-points, spin-polarised): from 85 s (bands at 1 k-point) to 7.0 min (bands at 160 k-points) on 16 vCPUs (AMD EPYC), summing to 37 min.", "BoltzTraP2, band interpolation and Boltzmann transport (44 atoms, 12 bands, 202 irreducible k-points): 4 s on 4 vCPUs (AMD EPYC).", "Together these used 9.8 vCPU-hours."]}}